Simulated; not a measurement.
{"formula": "CuNb13O33", "space_group": "C2/m", "property": "point defect", "of": {"defect": "interstitial Cu"}, "method": {"name": "HSE06 supercell at one k-point, with the atoms held where r²SCAN left them after a search in PBEsol, and corrected for its size", "program": "VASP 6.6.1, with our DFT code for the band gap and the permittivities, and pydefect 0.10.1 for the correction"}, "notes": ["Each charge's spin was chosen at a k-point that splits degenerate levels, and in PBEsol unless another came close there, so a higher one may be the true one. Only its likeliest places were calculated, so a lower one may have been missed. Only the nearest neighbours are listed, so longer bonds may be left out.", "The remaining notes are on the crystal's structure and ground state.", "r²SCAN binds monovalent Cu in oxides too weakly against divalent Cu and the metal, by about 0.1 eV for each Cu atom in our test against measurement. So it makes Cu₂O unstable against CuO and Cu, though the real one is stable.", "r²SCAN puts Cu's and Ag's filled d levels too high, so such a compound's gap is typically 0.8 to 1.5 eV too narrow, and can close."], "caution": "Some of these results are doubtful; see the notes after them.", "values": {"host_band_gap_eV": 1.97, "stable_charges": null, "transition_levels": [{"charges": "+3/+2", "above_valence_band_eV": 0.27, "below_conduction_band_eV": 1.71}, {"charges": "+2/+1", "above_valence_band_eV": null, "below_conduction_band_eV": null}, {"charges": "+1/0", "above_valence_band_eV": null, "below_conduction_band_eV": null}]}, "structure": {"cell": {"a": 22.619, "b": 3.811, "c": 15.502, "beta": 91.55}, "sites": [["Cu", "2a", 0, 0, 0], ["Nb", "2c", 0, 0, 0.5], ["Nb", "4i", 0.0694, 0, 0.7285], ["Nb", "4i", 0.088, 0, 0.1805], ["Nb", "4i", 0.1389, 0, 0.9665], ["Nb", "4i", 0.156, 0, 0.4082], ["Nb", "4i", 0.2242, 0, 0.6384], ["Nb", "4i", 0.2927, 0, 0.8726], ["O", "2d", 0, 0.5, 0.5], ["O", "4i", 0.0125, 0, 0.2116], ["O", "4i", 0.0345, 0, 0.6198], ["O", "4i", 0.0731, 0, 0.0486], ["O", "4i", 0.0825, 0, 0.4531], ["O", "4i", 0.102, 0, 0.8649], ["O", "4i", 0.129, 0, 0.2896], ["O", "4i", 0.1526, 0, 0.6931], ["O", "4i", 0.1821, 0, 0.113], ["O", "4i", 0.1959, 0, 0.5267], ["O", "4i", 0.2235, 0, 0.9307], ["O", "4i", 0.2512, 0, 0.3624], ["O", "4i", 0.2664, 0, 0.7637], ["O", "4i", 0.3201, 0, 0.5989], ["O", "4i", 0.3456, 0, 0.0028], ["O", "4i", 0.3884, 0, 0.8336], ["O", "4i", 0.4294, 0, 0.2536]], "relaxed_in": "r²SCAN", "starting_structure": "a measured one from the Crystallography Open Database"}, "ground_state": {"method": "r²SCAN", "program": "our DFT code", "energy_above_hull_meV_per_atom": 3, "magnetic_order": "none"}, "notes_on_the_results": {"notes": ["By its imaginary polar vibration the perfect crystal would distort at 0 K, and these numbers are for the undistorted form.", "Charges from +3 to −1 were calculated, in a supercell of 141 atoms whose images lie 11.4 Å apart. There, at one mean-value k-point, away from Γ, VASP relaxed eleven defect structures with PBEsol, and then, with r²SCAN, the best at each charge that the defect held. A relaxation stops, often at its first step in the second functional, once it is predicted to gain under 4 meV more in the first or 8 meV in the second, and that gain is counted. One that runs out of steps may have up to 50 meV left. The size correction (after Kumagai and Oba) uses a static permittivity taken as 42 to over 200 by axis. In our DFT code's perturbation theory with r²SCAN a polar vibration is imaginary, at 131i cm⁻¹, so the crystal has no static permittivity of its own, and that vibration is taken as real and very soft.", "VASP then ran HSE06 on three of the defect's structures and on the perfect cell, with the atoms held. Those are the states that were stable in r²SCAN or might become so, with any other spin that lay lowest in PBEsol but that neither of the two could hold, and the hybrid hasn't tested any other charge. The valence-band top is the perfect cell's highest level, moved by r²SCAN's step from its k-point to the true top, and the gap of 2.0 eV is HSE06's by our DFT code.", "As the Fermi level rises through the gap, the defect's charge seems to go from +3 to +2, then +1, then 0. (+3/+2) lies 0.27 eV above the valence-band top and 1.71 eV below the conduction-band bottom. (+2/+1) isn't settled: at a charge of +1, a further electron may well be held like the one before it, but this method can't show by how much. (+1/0) isn't settled: at a charge of +1, a further electron may well be held like the one before it, but this method can't show by how much. It isn't known whether the defect can turn negative.", "Counting from the valence-band top, the study from r²SCAN's energies, in the same gap, has (+3/+2) at 0.73 eV; (+2/+1) at 1.93 eV; (+1/0) not settled.", "At a charge of +2, with one unpaired electron and 61% of the atoms' spin on one Cu, it has 4 O at 1.88 to 1.93 Å. At a charge of +3, it has 4 O at 1.80 Å.", "Where Cu has a partly filled d or f shell, its levels are less sure, since its structures and spins come from semilocal functionals, and a hybrid too can misplace such a shell. That near the valence-band top, and at so high a charge, (+3/+2) may not lie in the gap at all, given the error of the correction for the cell's size.", "These further numbers aren't settled. By HSE06's own states, at +3, +2 and +1, (+2/+1) lies 0.17 eV inside the conduction band."], "on_the_method": {"known_error": "This sort of defect wasn't checked systematically, but donors' levels deeper than 0.1 eV were 0.3 eV from measured ones on average, and anion vacancies' 0.5 eV."}}, "run_times": {"this_property": ["Our DFT code, r²SCAN single point (47 atoms, 20 k-points): 11 s on 16 vCPUs (AMD EPYC).", "Our DFT code, HSE06 single point with band energies (47 atoms, 20 k-points, bands at 3 k-points): 8.5 min on 32 vCPUs (Intel Xeon).", "Our DFT code, r²SCAN single point with band energies (47 atoms, 40 k-points, bands at 4 k-points): 11 s on 16 vCPUs (AMD EPYC).", "Our DFT code, r²SCAN DFPT Γ-point phonons, permittivity and Born charges with their ground state (47 atoms, 40 k-points, further k-points of its own for the field's response): 9.4 min on 16 vCPUs (AMD EPYC).", "pydefect, finite-size charge corrections, 16 runs: 2 to 5 s each on 4 vCPUs (AMD EPYC), summing to 55 s.", "Its runs, timed or not, include those on the perfect crystal, and the semilocal search for the defect's structures."]}}